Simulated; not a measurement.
{"conductor": "Mo (bcc)", "space_group": "Im-3m (229)", "shape": "a free-standing wire along [110]", "atoms_in_the_bare_cut's_repeat": "Mo24", "nominal_diameter_nm_at_r²SCAN's_lattice": 1.04, "series": ["The wires of Mo (bcc) along [110]"], "about": "The ballistic conductance counts the channels that are open along the current, with the atoms at rest. It's the most that this perfect periodic structure could pass, with ideal contacts, and isn't a resistivity: a real line conducts far less once it's longer than a mean free path, and roughness can scatter its surface's states most.", "method": "Plane-wave PAW DFT in VASP, in r²SCAN, PBEsol and RPBE, at 450 eV, with the datasets Mo_pv, about 11 Å of vacuum and no dipole correction. The structure is r²SCAN's, and in PBEsol and RPBE it's scaled evenly to that method's own bulk volume, without being relaxed again. The self-consistent run, which gives the work function, has a Gaussian smearing of 0.06 eV, and k-points that span 60 Å or more. In its fixed potential we took the bands and their slopes at 43 k-points in r²SCAN, on a mesh that is 3 times as fine near the Fermi level. Our own script then continued each level linearly across its cell of that mesh, found the chemical potential at 300 K, and averaged the number of open channels over the electrons' energies. The bulk's values are calculated likewise, along the same direction. The nominal diameter and cross-section are those of a cylinder that holds the conductor's atoms at the bulk's mean volume for an atom. The excess energy is at 0 K, over as much of the bulk crystal as its atoms make. 1 fΩ m² is 10⁻¹⁵ Ω m², and one quantum is 77.5 µS.", "structure_found_by": "Of the round cuts of about this diameter through the crystal, we took the one that breaks the fewest bonds for its girth, by a count of bonds and not by DFT. It keeps r²SCAN's bulk lattice along its axis, in the shortest repeat. PBEsol relaxed all its atoms, both as cut and from a shaken start with no symmetry. The shaken one ended no lower, to within 8 meV, so r²SCAN then relaxed the other. Longer repeats and other packings weren't searched, so it needn't be the lowest form, and a real wire might reconstruct or break up. r²SCAN's relaxation has 0.1 eV of smearing, and k-points that span 40 Å or more. With those it also tried a start with parallel moments and one with mixed signs. The cell is 0.050 eV lower with moments, so it was relaxed again with them, and the other methods start from those. Each method's final run also started from larger moments, whose state is taken, with no further relaxation, if it's over 3 meV lower. r²SCAN was also searched again with its final run's settings, from parallel and mixed moments, and the lowest settled state is taken if it's over 3 meV lower, in that method alone and with no further relaxation. Another magnetic order may be lower still.", "tests": "Our sums gave free electrons' exact conductance within 1% in one, two and three dimensions, but they can miscount at a node or a small gap, usually upwards, unless the mesh there is very fine. Several metals' bulk conductances are within about 1% of those that a second code, our DFT code, gave by another method, and CoSi's and CuAl2's within 3%. A finer mesh moved most tested bulks' by at most about 1%. In six wires, of Cu, Ru, Mo, NiAl, CoSi and NbAs, a cutoff of 600 eV, 5 Å more vacuum or denser k-points in the self-consistent run moved r²SCAN's conductance by at most 1.3%, its excess energy by 0.2% and its work function by 0.09 eV (2%). Two other settings matter more. ", "lab_check": "The conductance hasn't been checked against measurements. The work functions missed our check, on 24 clean faces of ten elements, in films of 1.5 nm or more, against Derry, Kern and Worth's recommended values (as arXiv:1902.07811 quotes them). On average r²SCAN's were 0.28 eV (5.9%) off, PBEsol's 0.20 eV (4.2%) and RPBE's 0.41 eV (8.7%), mostly too low, where our mark was 5%. Their changes between faces were 38 to 43% off, against a mark of 35%, though about 89% had the right sign.", "doubts": ["Some of these results are doubtful; see the notes after them."], "results": {"r²SCAN": {"ballistic_conductance_along": {"[110]": {"in_quanta_of_2e2_over_h": 7.45, "per_area_of_the_cross_section_per_fOhm_m2": 0.683, "the_bulk's_per_fOhm_m2": 1.15, "over_the_bulk's": 0.594, "quanta_with_the_chemical_potential_shifted_by_eV": {"-0.2": 9.22, "-0.1": 8.61, "+0.1": 7.69, "+0.2": 7.57}, "percent_in_the_up_spin": 52, "conductivity_over_the_bulk's_if_all_states_had_one_lifetime": 0.262}}, "density_of_states_at_the_chemical_potential_per_eV_and_atom_of_the_conductor": 0.744, "the_bulk's_density_of_states": 0.543, "work_function_eV": 4.11, "excess_energy_eV_per_atom": 1.245, "excess_energy_per_nominal_surface_J_m2": 3.3, "moments_in_the_atoms'_spheres_muB": {"least": -0.04, "most": 0.17, "sum": 0.64}}, "PBEsol": {"lengths_scaled_by": 0.992, "ballistic_conductance_along": {"[110]": {"in_quanta_of_2e2_over_h": 7.81, "per_area_of_the_cross_section_per_fOhm_m2": 0.729, "the_bulk's_per_fOhm_m2": 1.23, "over_the_bulk's": 0.59, "quanta_with_the_chemical_potential_shifted_by_eV": {"-0.2": 8.68, "-0.1": 9.57, "+0.1": 7.67, "+0.2": 7.34}, "percent_in_the_up_spin": 49, "conductivity_over_the_bulk's_if_all_states_had_one_lifetime": 0.244}}, "density_of_states_at_the_chemical_potential_per_eV_and_atom_of_the_conductor": 0.843, "the_bulk's_density_of_states": 0.584, "work_function_eV": 4.19, "excess_energy_eV_per_atom": 1.275, "excess_energy_per_nominal_surface_J_m2": 3.43, "moments_in_the_atoms'_spheres_muB": {"least": -0.01, "most": 0.1, "sum": 0.42}}, "RPBE": {"lengths_scaled_by": 1.0062, "ballistic_conductance_along": {"[110]": {"in_quanta_of_2e2_over_h": 7.73, "per_area_of_the_cross_section_per_fOhm_m2": 0.701, "the_bulk's_per_fOhm_m2": 1.17, "over_the_bulk's": 0.6, "quanta_with_the_chemical_potential_shifted_by_eV": {"-0.2": 8.59, "-0.1": 9.42, "+0.1": 7.71, "+0.2": 7.43}, "percent_in_the_up_spin": 50, "conductivity_over_the_bulk's_if_all_states_had_one_lifetime": 0.256}}, "density_of_states_at_the_chemical_potential_per_eV_and_atom_of_the_conductor": 0.846, "the_bulk's_density_of_states": 0.602, "work_function_eV": 3.95, "excess_energy_eV_per_atom": 1.093, "excess_energy_per_nominal_surface_J_m2": 2.86, "moments_in_the_atoms'_spheres_muB": {"least": -0.01, "most": 0.13, "sum": 0.56}}, "PBEsol+SOC": {"no_result": "It's magnetic in PBEsol, and we added spin–orbit coupling only where there are no moments."}}, "agreement_on_the_conductance_per_area": {"[110]": {"range_across_methods_as_percent_of_their_mean": 6, "it_is": "below the bulk's in every method"}}, "inside_the_wire": {"about": "In r²SCAN. The shares of the conductance along [110] weigh each state by its projections on the atoms' spheres, which favour d orbitals.", "a_bond_joins_atoms_of_the_ideal_cut_within_A": 3.28, "percent_of_the_bulk's_bonds_lost": 27, "mean_change_in_a_bond's_length_percent": -2.5, "widest_distance_across_between_nuclei_A": 9.4, "percent_of_atoms_that_lost_a_bond": 75, "percent_of_the_conductance_on_those": 81}, "structure_in_r²SCAN": {"repeat_A": [[4.4605, 0.0, 0.0]], "currents'_directions": {"[110]": [1.0, 0.0, 0.0]}, "atoms_A": [["Mo", 0.0, 5.175, 7.807], ["Mo", 2.23, 5.175, 10.119], ["Mo", 2.23, 3.577, 7.836], ["Mo", 0.0, 3.577, 10.09], ["Mo", 2.23, 6.773, 7.837], ["Mo", 0.0, 6.773, 10.09], ["Mo", 0.0, 2.003, 7.822], ["Mo", 2.23, 2.003, 10.105], ["Mo", 2.23, 5.175, 5.713], ["Mo", 0.0, 3.686, 5.69], ["Mo", 0.0, 5.175, 12.213], ["Mo", 0.0, 8.347, 7.822], ["Mo", 2.23, 3.686, 12.237], ["Mo", 0.0, 6.664, 5.69], ["Mo", 2.23, 8.347, 10.105], ["Mo", 2.23, 6.664, 12.237], ["Mo", 2.23, 2.279, 5.827], ["Mo", 2.23, 0.554, 8.168], ["Mo", 0.0, 2.279, 12.099], ["Mo", 0.0, 0.554, 9.758], ["Mo", 2.23, 8.071, 5.828], ["Mo", 0.0, 8.071, 12.099], ["Mo", 2.23, 9.796, 8.168], ["Mo", 0.0, 9.796, 9.758]], "their_moments_muB": [0.01, 0.01, -0.02, -0.02, -0.02, -0.02, -0.01, -0.01, 0.05, -0.04, 0.05, -0.01, -0.04, -0.04, -0.01, -0.04, 0.02, 0.15, 0.02, 0.15, 0.02, 0.02, 0.15, 0.15]}, "notes_on_the_results": {"doubts": ["It has moments in r²SCAN, unlike the bulk in these runs. r²SCAN tends to overestimate a metal's moments, so they may be too large or spurious."]}, "run_times": ["r²SCAN relaxation of a bulk crystal, in VASP, 2 runs (1 atoms): 13 to 24 s each on 16 vCPUs (AMD EPYC).", "r²SCAN bands of a bulk crystal, in VASP (1 atoms): 185 s on 16 vCPUs (AMD EPYC).", "PBEsol relaxation of a bulk crystal, in VASP, 2 runs (1 atoms): 6 to 12 s each on 16 vCPUs (AMD EPYC).", "PBEsol bands of a bulk crystal, in VASP (1 atoms): 104 s on 16 vCPUs (AMD EPYC).", "RPBE relaxation of a bulk crystal, in VASP, 2 runs (1 atoms): 9 to 10 s each on 16 vCPUs (AMD EPYC).", "RPBE bands of a bulk crystal, in VASP (1 atoms): 79 s on 16 vCPUs (AMD EPYC).", "PBEsol bands with spin–orbit coupling of a bulk crystal, in VASP (1 atoms): 336 s on 16 vCPUs (AMD EPYC).", "PBEsol relaxation of a wire, in VASP, 2 runs (24 atoms): 1,012 to 1,035 s each on 32 vCPUs (AMD EPYC).", "r²SCAN relaxation of a wire, in VASP, 2 runs (24 atoms): 938 to 1,093 s each on 32 vCPUs (AMD EPYC).", "r²SCAN single point of a wire, in VASP, 5 runs (24 atoms): 761 to 3,244 s each on 32 vCPUs (AMD EPYC, Intel Xeon).", "r²SCAN bands of a wire, in VASP (24 atoms): 3,545 s on 32 vCPUs (AMD EPYC).", "r²SCAN single point of a bulk crystal, in VASP (1 atoms): 52 s on 16 vCPUs (AMD EPYC).", "PBEsol bands of a wire, in VASP (24 atoms): 2,401 s on 32 vCPUs (Intel Xeon).", "PBEsol single point of a wire, in VASP (24 atoms): 669 s on 32 vCPUs (AMD EPYC).", "PBEsol single point of a bulk crystal, in VASP (1 atoms): 30 s on 16 vCPUs (AMD EPYC).", "RPBE bands of a wire, in VASP (24 atoms): 2,184 s on 32 vCPUs (AMD EPYC).", "RPBE single point of a wire, in VASP (24 atoms): 425 s on 32 vCPUs (Intel Xeon).", "RPBE single point of a bulk crystal, in VASP (1 atoms): 20 s on 16 vCPUs (AMD EPYC)."]}